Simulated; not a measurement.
{"guest": "N", "face": "RuAl(100)", "about": "N on the face and between the atoms under it. That bears on whether it gathers at the face of a growing film of RuAl, or is buried in it. The face was cut from the crystal with a = 2.99 Å, with Al outermost.", "coverage": "4 N atoms in the cell, or 5.6 on each nm². One goes under the face while the others stay on their sites.", "method": "Plane-wave PAW DFT in VASP 6.6.1, with its usual datasets at 450 eV. rev-vdW-DF2 made the structures, from the proposals of the learned potential PET-MAD. RPBE, BEEF-vdW and r²SCAN+rVV10 are single points on those, with all lengths scaled to each one's own lattice. The face is an ideal one, in a small cell with no other defect, and energies are electronic unless they say otherwise. The slab is Al40Ru32, 11.8 Å thick with its lowest 24 atoms held, in a cell of 0.72 nm² by 25.5 Å. Its k-mesh is 3×3 for structures and 4×4 shifted for energies, which are extrapolated from a Gaussian smearing of 0.2 eV, and have a dipole correction. The slab's runs have no spin, and each state was tested for a magnet from one start in rev-vdW-DF2. Against rev-vdW-DF2's, lengths are +1.0% in RPBE, +0.6% in BEEF-vdW, -0.4% in r²SCAN+rVV10. A depth is measured from the surface that a ball of radius 4 Å traces as it rolls over the film's nuclei. An atom is on the face where that is negative, shallow down to 2.15 Å, and deep from there to 4.3 Å.", "search": "PET-MAD relaxed 64 layers on the lone atom's sites, and DFT 3 of them. The layer is the lowest whose atoms all stay apart and on the face. The atom that goes under is PET-MAD's most weakly bound, among those whose removal moves no other by over 0.9 Å, if there are any. PET-MAD relaxed 438 starts of that atom, on the face and under it, and found 54 minima that leave the other atoms on their sites. DFT relaxed the lowest few of each zone, and also started in up to three shallow holes where PET-MAD has no minimum. A zone's state is the lowest that ended there. Any structure in which whole planes of the film had slid was set aside, even if lower, since these values are for the unfaulted film. PET-MAD then tried 96 bands between near minima, and 48 pushes of the atom. A top is the highest saddle that DFT converged on the lowest route that was found between two states, and was followed down on both sides. A route may begin at any site on the face whose depth is less than −0.8 Å, since moves along the face are taken to be easier. A lower state or route may exist, and a hop this near the face needn't have the bulk's barrier. Last, as a test, each buried state with a film atom over 0.6 Å off its clean site was shaken at random, by about 0.08 Å an atom, and relaxed again. One such shake can miss an unstable state.", "known_errors": ["Our check against measurements, mostly quoted ones, had only lone atoms in pure metals, with no halogen and only two on a lattice site. It added the interstitials' zero-point energies. For the deepest H's energy against the enthalpy of solution in the bulk, in 14 cases (H), rev-vdW-DF2 was off by a mean 0.11 eV (24% of their mean size), and by 21% in the changes between them, which met our mark. The first figure is 42% in RPBE, 52% in BEEF-vdW and 23% in r²SCAN+rVV10. For the face's state against the deepest, beside the enthalpy of segregation, in 15 cases (C, S, Si and H), rev-vdW-DF2 was off by a mean 0.29 eV (23% of their mean size), and by 56% in the changes between them, which missed our mark. The first figure is 25% in RPBE, 25% in BEEF-vdW and 30% in r²SCAN+rVV10. Those on a lattice site were off by 0.70 eV (50%) and 0.75 eV (79%), against measurements that we had marked beforehand as weak.", "For the barriers against measured ones, most of which are of diffusion in the bulk and were set beside the inner hop's, in 15 cases (C, H, N and O), rev-vdW-DF2 was off by a mean 0.24 eV (18% of their mean size), and by 34% in the changes between them, which missed our mark. The first figure is 17% in RPBE, 19% in BEEF-vdW and 19% in r²SCAN+rVV10.", "In random samples, the differences between a case's states and tops moved by a mean 0.01 eV (1% of their mean size) and at most 0.10 eV, in 174 cases, with two more k-points each way in rev-vdW-DF2. Lone atoms' formation energies then moved by a mean 0.01 eV (1% of their mean size) and at most 0.14 eV, in 171 cases. The Bader charges' grid wasn't tested.", "Our DFT code, a second code with its own datasets, differed on the energies between states and tops by a mean 0.02 eV (1% of their mean size) and at most 0.14 eV, in 122 cases, and in r²SCAN+rVV10 by a mean 0.02 eV (1% of their mean size) and at most 0.15 eV, in 122 cases. It didn't repeat the formation energies.", "On lattice sites, a larger slab moved those differences in rev-vdW-DF2 by a mean 0.11 eV (13% of their mean size) and at most 0.53 eV, in 18 cases, and the formation energies by a mean 0.09 eV (5% of their mean size) and at most 0.59 eV, in 20 cases.", "Between the atoms, a larger slab moved those differences in rev-vdW-DF2 by a mean 0.08 eV (4% of their mean size) and at most 0.37 eV, in 9 cases, and the formation energies by a mean 0.05 eV (4% of their mean size) and at most 0.20 eV, in 9 cases.", "With three times the starts, on the same potential, 1 of 119 states and 1 of 15 tops were new or over 0.05 eV lower."], "states": {"on the face": {"mean_formation_energy_eV": {"from": "NH3 less 3/2 H2, in the gas", "rev-vdW-DF2": 0.16, "RPBE": 0.63, "BEEF-vdW": 0.3, "r²SCAN+rVV10": 0.26, "range": "0.47 eV, 139% of their mean size", "signs": "agree"}, "in_rev-vdW-DF2": {"depth_Å": -0.58, "height_over_the_clean_face's_outermost_atoms_Å": 0.4, "nearest_neighbours_Å": {"Al": [1.81, 1.81], "Ru": [2.17, 2.18]}, "nearest_other_guest_Å": 2.95, "bader_charge_e": -1.7, "largest_move_of_a_film_atom_Å": 0.42, "strain_energy_of_the_film_without_its_guests_on_the_structures_mesh_eV": 2.67, "wavenumbers_cm-1": "340 395 836", "it_and_its_neighbours_Å": "N 0.00 0.00 0.40; Al 1.22 1.33 0.27; Al -1.33 -1.22 0.27; Ru 1.04 -1.04 -1.19; Ru -1.00 1.01 -1.26; N 1.04 3.19 0.83; N 2.09 -2.09 0.40; N -3.19 -1.04 0.83"}}, "shallow": {"energy_over_that_on_the_face_eV": {"rev-vdW-DF2": 1.35, "RPBE": 1.52, "BEEF-vdW": 1.54, "r²SCAN+rVV10": 1.45, "range": "0.19 eV, 13% of their mean size", "signs": "agree"}, "in_rev-vdW-DF2": {"depth_Å": 1.46, "height_over_the_clean_face's_outermost_atoms_Å": -1.25, "nearest_neighbours_Å": {"Al": [1.84, 1.91], "Ru": [2.08, 2.08, 2.09, 2.1]}, "nearest_other_guest_Å": 2.52, "bader_charge_e": -1.57, "largest_move_of_a_film_atom_Å": 0.7, "strain_energy_of_the_film_without_its_guests_on_the_structures_mesh_eV": 3.12, "wavenumbers_cm-1": "516 568 673", "it_and_its_neighbours_Å": "N 0.00 0.00 -1.25; Al -0.03 -0.02 -3.09; Al 0.21 0.14 0.64; Ru -0.02 2.07 -1.12; Ru -0.08 -2.08 -1.13; Ru -2.08 -0.07 -1.05; Ru 2.10 -0.02 -1.45; N -2.15 4.15 0.86; N -1.08 -1.17 0.70; N 2.11 -0.09 0.87"}}, "deep": {"energy_over_that_on_the_face_eV": {"rev-vdW-DF2": 1.08, "RPBE": 1.21, "BEEF-vdW": 1.25, "r²SCAN+rVV10": 1.12, "range": "0.17 eV, 15% of their mean size", "signs": "agree"}, "in_rev-vdW-DF2": {"depth_Å": 4.08, "height_over_the_clean_face's_outermost_atoms_Å": -4.23, "nearest_neighbours_Å": {"Al": [1.84, 1.84], "Ru": [2.1, 2.11, 2.11, 2.12]}, "nearest_other_guest_Å": 5.55, "bader_charge_e": -1.63, "largest_move_of_a_film_atom_Å": 0.49, "strain_energy_of_the_film_without_its_guests_on_the_structures_mesh_eV": 3.12, "wavenumbers_cm-1": "495 507 723", "it_and_its_neighbours_Å": "N 0.00 0.00 -4.23; Al -0.01 0.00 -6.07; Al 0.00 0.14 -2.40; Ru -0.01 -2.10 -4.23; Ru 2.11 0.02 -4.23; Ru -2.11 0.02 -4.22; Ru -0.01 2.12 -4.25; N 4.22 2.10 0.90; N -3.13 -3.21 0.53; N 0.04 -2.10 0.91"}}}, "barriers": {"rates": "By transition-state theory for one atom, at kT/h over the highest in free energy of the top and the two states, with no tunnelling or count of equivalent paths. Only that atom vibrates, harmonically and as in rev-vdW-DF2, with modes under 50 cm⁻¹ raised to that. At a top it has the two modes across its own motion.", "°C": [200, 300, 400], "from the face to the shallow state": {"route": "PET-MAD's route has 4 saddles, of which DFT tried the highest 2.", "inward": {"barrier_eV": {"rev-vdW-DF2": 1.65, "RPBE": 1.63, "BEEF-vdW": 1.62, "r²SCAN+rVV10": 1.87, "range": "0.25 eV, 15% of their mean size"}, "rev-vdW-DF2_zero_point_change_to_the_top_eV": -0.02, "rev-vdW-DF2_prefactor_at_300_°C_per_s": "6.6e+12", "log10_rate_constant_per_s": {"rev-vdW-DF2": [-4.5, -1.5, 0.7], "RPBE": [-4.3, -1.3, 0.8], "BEEF-vdW": [-4.2, -1.2, 0.9], "r²SCAN+rVV10": [-6.9, -3.4, -1.0], "range": [2.7, 2.2, 1.9]}}, "outward": {"no_single_barrier_or_rate": "On PET-MAD the route passes a minimum 1.6 eV under this state, at a depth of -0.5 Å, from which it has to climb 0.5 eV. If it is that deep, it would hold the atom, and the top's height wouldn't give the time that this way takes.", "top_over_this_state_eV": {"rev-vdW-DF2": 0.3, "RPBE": 0.11, "BEEF-vdW": 0.08, "r²SCAN+rVV10": 0.42, "range": "0.34 eV, 149% of their mean size"}}, "top_in_rev-vdW-DF2": {"depth_Å": 0.18, "height_over_the_clean_face's_outermost_atoms_Å": -0.14, "nearest_neighbours_Å": {"Al": [1.84], "Ru": [1.92, 1.98]}, "nearest_other_guest_Å": 2.94, "bader_charge_e": -1.26, "largest_move_of_a_film_atom_Å": 1.32, "strain_energy_of_the_film_without_its_guests_on_the_structures_mesh_eV": 4.05, "wavenumbers_cm-1": "463 727", "it_and_its_neighbours_Å": "N 0.00 0.00 -0.14; Al 1.09 -0.99 0.96; Ru 0.34 1.64 -1.07; Ru -1.71 -0.42 -1.04; N 0.91 -2.82 0.99; N 2.72 -0.13 0.96; N -3.83 2.04 0.88"}, "minima_on_its_two_sides_in_rev-vdW-DF2": {"outer": {"is": "with a further guest on another site", "depth_Å": -0.48, "eV_against_the_top_on_the_structures_mesh": -1.38}, "inner": {"is": "with a further guest on another site", "depth_Å": 1.08, "eV_against_the_top_on_the_structures_mesh": -0.35}}}, "from the shallow state to the deep state": {"route": "PET-MAD's route has 13 saddles, of which DFT tried the highest 4.", "inward": {"no_single_barrier_or_rate": "In rev-vdW-DF2 on the structures' mesh, the route passes a minimum 1.08 eV under this state, at a depth of -0.5 Å, from which it has to climb 2.68 eV. That minimum would hold the atom, and the top's height wouldn't give the time that this way takes.", "top_over_this_state_eV": {"rev-vdW-DF2": 1.53, "RPBE": 1.34, "BEEF-vdW": 1.44, "r²SCAN+rVV10": 1.67, "range": "0.33 eV, 22% of their mean size"}}, "outward": {"barrier_eV": {"rev-vdW-DF2": 1.8, "RPBE": 1.65, "BEEF-vdW": 1.72, "r²SCAN+rVV10": 2.01, "range": "0.36 eV, 20% of their mean size"}, "rev-vdW-DF2_zero_point_change_to_the_top_eV": -0.03, "rev-vdW-DF2_prefactor_at_300_°C_per_s": "7.9e+12", "log10_rate_constant_per_s": {"rev-vdW-DF2": [-6.0, -2.7, -0.4], "RPBE": [-4.4, -1.4, 0.8], "BEEF-vdW": [-5.2, -2.0, 0.2], "r²SCAN+rVV10": [-8.3, -4.6, -1.9], "range": [3.9, 3.2, 2.7]}}, "top_in_rev-vdW-DF2": {"depth_Å": 4.61, "height_over_the_clean_face's_outermost_atoms_Å": -4.74, "nearest_neighbours_Å": {"Al": [1.8], "Ru": [1.84, 1.91]}, "nearest_other_guest_Å": 5.8, "bader_charge_e": -1.4, "largest_move_of_a_film_atom_Å": 0.56, "strain_energy_of_the_film_without_its_guests_on_the_structures_mesh_eV": 3.46, "wavenumbers_cm-1": "593 720", "it_and_its_neighbours_Å": "N 0.00 0.00 -4.74; Al 0.76 1.00 -6.03; Ru 0.68 -1.59 -4.11; Ru -1.63 0.82 -4.16; N -3.64 2.80 0.89; N -2.54 -2.48 0.58; N 0.62 -1.36 0.86"}, "minima_on_its_two_sides_in_rev-vdW-DF2": {"outer": {"is": "below the deep zone", "depth_Å": 5.57, "eV_against_the_top_on_the_structures_mesh": -1.9}, "inner": {"is": "deep", "depth_Å": 4.08, "eV_against_the_top_on_the_structures_mesh": -1.84}}}}, "doubts": ["Some of these results are doubtful; see the notes after them."], "notes_on_the_results": {"doubts": ["The shallow state isn't the lowest that was found. A structure with a further guest on another site lies 0.05 eV lower, in rev-vdW-DF2 on the structures' mesh, and such structures weren't sought for themselves.", "The top before the deep state has a minimum on its outer side that lies 0.29 eV under that side's state, so the barrier from there is that much higher."]}, "run_times": ["rev-vdW-DF2 single points on a crystal at several volumes in VASP (2 atoms): 379 s on 16 vCPUs (AMD EPYC).", "RPBE single points on a crystal at several volumes in VASP (2 atoms): 29 s on 16 vCPUs (AMD EPYC).", "BEEF-vdW single points on a crystal at several volumes in VASP (2 atoms): 378 s on 16 vCPUs (AMD EPYC).", "r²SCAN+rVV10 single points on a crystal at several volumes in VASP (2 atoms): 96 s on 16 vCPUs (AMD EPYC).", "a search with the learned potential PET-MAD, 9 runs (72 to 76 atoms): 22 to 6,015 s each on 16 vCPUs (AMD EPYC, Intel Xeon).", "rev-vdW-DF2 relaxation of a slab in VASP, with the learned potential PET-MAD choosing the steps, 19 runs (72 to 76 atoms): 701 to 2,537 s each on 16 vCPUs (AMD EPYC, Intel Xeon).", "rev-vdW-DF2 single point on a slab in VASP, with Bader's charges by critic2, 9 runs (72 to 76 atoms): 618 to 985 s each on 16 vCPUs (AMD EPYC, Intel Xeon).", "RPBE, BEEF-vdW and r²SCAN+rVV10 single points on a slab in VASP, 6 runs (72 to 76 atoms): 2,274 to 5,366 s each on 16 vCPUs (AMD EPYC, Intel Xeon).", "rev-vdW-DF2 test for spin in VASP (72 atoms): 2,073 s on 16 vCPUs (AMD EPYC).", "rev-vdW-DF2 test for spin, force constants of a guest, and single point without it in VASP, 5 runs (76 atoms): 2,902 to 4,307 s each on 16 vCPUs (AMD EPYC, Intel Xeon).", "rev-vdW-DF2 search for a saddle in VASP, with the learned potential PET-MAD choosing the steps, 6 runs (76 atoms): 1,729 to 3,188 s each on 16 vCPUs (AMD EPYC, Intel Xeon).", "rev-vdW-DF2 relaxations from a saddle's two sides in VASP, with the learned potential PET-MAD choosing the steps, 2 runs (76 atoms): 3,081 to 3,135 s each on 16 vCPUs (AMD EPYC).", "rev-vdW-DF2 relaxation of a molecule, and its single points in four functionals, in VASP, 2 runs (2 to 4 atoms): 132 to 197 s each on 16 vCPUs (AMD EPYC, Intel Xeon)."]}